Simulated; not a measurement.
{"formula": "LaAg(CO3)2", "space_group": "C2/c", "property": "Seebeck coefficient against doping and temperature", "of": {"carriers": "electrons"}, "method": {"name": "Boltzmann equation at a constant relaxation time, on r²SCAN's bands with spin–orbit coupling", "program": "The DFT code and BoltzTraP2 26.3.1", "known_error": "In our only tests with gaps over 1 eV in r²SCAN, on three oxides and TiCoSb, whose gaps reach 2.2 eV, it fell short of all 14 measured coefficients, typically by a third."}, "notes": ["BoltzTraP2 interpolated the bands from 91 k-points that symmetry leaves distinct, and misses further points near the edges by about 1 meV.", "Each mass is that of one parabolic band with as many electrons and the same conductivity or Seebeck coefficient.", "The values without an axis are for grains of all orientations side by side. In so low a symmetry the axes are the conductivity's principal ones, which are found anew at each doping and temperature.", "While one sign of carrier conducts, the coefficient depends on how the relaxation time changes with energy, and not on its length. The second set of values has scattering in proportion to the density of states, which in doped crystals missed measurements by more, nearly always falling short, and sometimes had the wrong sign.", "The highest power factor is sought among the dopings of 10¹⁷ to 10²¹ per cm³ that give the coefficient the carriers' own sign, and leave the Fermi level within 0.5 eV of the gap.", "Doping only moves the Fermi level in the static crystal's bands, which is crude at 10²¹ per cm³. Phonon drag and polarons are left out, and whether the crystal can be so doped or so heated isn't calculated.", "The remaining notes are on the crystal's structure and ground state.", "r²SCAN puts Cu's and Ag's filled d levels too high, so such a compound's gap is typically 0.8 to 1.5 eV too narrow, and can close."], "structure": {"cell": {"a": 10.209, "b": 8.422, "c": 7.611, "beta": 122.92}, "sites": [["Ag", "4e", 0, 0.0685, 0.25], ["La", "4e", 0, 0.5995, 0.25], ["C", "8f", 0.2433, 0.3719, 0.2931], ["O", "8f", 0.1013, 0.3781, 0.1309], ["O", "8f", 0.151, 0.1992, 0.7146], ["O", "8f", 0.2312, 0.0546, 0.5424]], "relaxed_in": "r²SCAN", "starting_structure": "a calculated one from the Alexandria database"}, "values": {"net_doping_per_cm3": [1e+18, 1e+19, 1e+20, 1e+21], "seebeck_coefficient_microvolt_per_K": {"300 K": [-472, -277, -108, -24], "600 K": [-563, -366, -179, -45], "900 K": [-615, -417, -225, -65]}, "seebeck_coefficient_with_scattering_by_density_of_states_microvolt_per_K": {"300 K": [-420, -228, -73, -1], "600 K": [-510, -313, -132, -4], "900 K": [-560, -363, -173, -16]}, "seebeck_coefficient_by_axis_microvolt_per_K": {"best conducting": {"300 K": [-471, -276, -108, -24], "600 K": [-562, -365, -178, -44], "900 K": [-614, -416, -224, -64]}, "second": {"300 K": [-472, -278, -109, -24], "600 K": [-564, -366, -180, -43], "900 K": [-615, -417, -225, -62]}, "third": {"300 K": [-472, -277, -109, -27], "600 K": [-564, -366, -180, -49], "900 K": [-617, -420, -228, -71]}}, "conductivity_over_relaxation_time_1e18_per_ohm_m_s": {"300 K": [0.033, 0.33, 3.2, 24], "600 K": [0.031, 0.31, 3.0, 22], "900 K": [0.028, 0.28, 2.7, 19]}, "conductivity_over_relaxation_time_by_axis_1e18_per_ohm_m_s": {"best conducting": {"300 K": [0.046, 0.45, 4.3, 32], "600 K": [0.043, 0.43, 4.1, 30], "900 K": [0.039, 0.38, 3.7, 25]}, "second": {"300 K": [0.03, 0.3, 2.9, 22], "600 K": [0.028, 0.28, 2.7, 20], "900 K": [0.026, 0.25, 2.5, 17]}, "third": {"300 K": [0.024, 0.24, 2.3, 18], "600 K": [0.023, 0.23, 2.2, 17], "900 K": [0.021, 0.21, 2.0, 15]}}, "fermi_level_above_the_conduction_band_bottom_eV": {"300 K": [-0.08, -0.01, 0.08, 0.37], "600 K": [-0.21, -0.09, 0.06, 0.35], "900 K": [-0.37, -0.19, 0.01, 0.31]}, "conductivity_mass_in_electron_masses": {"300 K": [0.85, 0.85, 0.89, 1.2], "600 K": [0.9, 0.91, 0.94, 1.3], "900 K": [0.99, 1.0, 1.0, 1.5]}, "seebeck_mass_in_electron_masses": {"300 K": [0.85, 0.85, 0.86, 0.81], "600 K": [0.86, 0.86, 0.86, 0.75], "900 K": [0.86, 0.86, 0.86, 0.74]}, "highest_power_factor_over_relaxation_time_1e10_W_per_m_K2_s": {"300 K": 3.8, "600 K": 10, "900 K": 16}, "doping_at_that_power_factor_per_cm3": {"300 K": 6e+19, "600 K": 2e+20, "900 K": 2e+20}, "seebeck_coefficient_at_that_power_factor_microvolt_per_K": {"300 K": -137, "600 K": -142, "900 K": -161}, "gap_of_these_bands_eV": 3.64}, "ground_state": {"method": "r²SCAN", "program": "dft", "energy_above_hull_meV_per_atom": 34, "magnetic_order": "none"}, "notes_on_the_results": {"notes": ["The bands have a gap of 3.64 eV, against a gap of 3.67 eV without spin–orbit coupling. r²SCAN puts empty f bands too low and filled ones too high, so these results would be unreliable if the narrow f bands of La lay near a band edge, which this calculation doesn't tell.", "Within 0.3 eV of their bottom, the conduction bands have minima at Γ (one valley)."]}, "run_times": {"this_property": ["r²SCAN+SOC single point with band energies, 3 runs (20 atoms, 36 k-points): from 12 s (bands at 5 k-points) to 35 s (bands at 76 k-points) on 16 vCPUs (AMD EPYC), summing to 74 s.", "BoltzTraP2, band interpolation and Boltzmann transport (20 atoms, 21 bands, 91 irreducible k-points): 7 s on 4 vCPUs (AMD EPYC).", "BoltzTraP2, band interpolation and search for valleys (20 atoms, 21 bands, 91 irreducible k-points): 2 s on 4 vCPUs (AMD EPYC).", "Together these used 20 vCPU-minutes."]}}